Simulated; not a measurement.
{"title": "HfF₄ leaving (*F)₃(*O)₂(*OH)HfF, on bare amorphous HfO₂ (after 4 HF)", "sort": "desorption of a product", "process": "chemical etching, by neutral molecules or atoms in a vacuum, with no ions, light or solvent", "equation": "(*F)₃(*O)₂(*OH)HfF → the surface without it + HfF₄(g)", "notation": "A star marks an atom that is bound to the rest of the solid, a dot a dangling bond, and (g) one molecule or atom in the gas.", "surface": "bare amorphous HfO₂. The surface had already been through *Hf + *O + HF(g) → *Hf–F + *O–H. Then came *HfF + *O + HF(g) → *HfF–F + *O–H. Then came *HfF₂ + *O + HF(g) → *HfF₂–F + *O–H. Then came *HfF₃ + *O + HF(g) → *HfF₃–F + *O–H. Each earlier step gave the lowest such product that a search found, whatever its barrier. A freer search of one of those steps ended with another bond broken, and the search for this step didn't start from that form, whatever its energy.", "series": [{"series": "A surface atom desorbs with its end groups (the earlier steps: 4 × HF on one cation; what leaves with it: F₄)", "what_changes": "the surface and its site", "here": "bare amorphous HfO₂; Hf"}, {"series": "A surface atom desorbs with its end groups (the surface: bare amorphous HfO₂; the earlier steps: 4 × HX on one Hf; what leaves with it: X₄; the atom: Hf)", "what_changes": "the halogen X", "here": "F"}], "method": {"slab": "The slab was cut from a glass that the learned potential PET-MAD-S 1.6 quenched from the melt, and that r²SCAN+rVV10 relaxed to zero stress. Its lower part is held, and carries three split water molecules. That potential placed the water, and annealed the slab, and r²SCAN+rVV10 then chose among several forms. For this record DFT relaxed all but the 49 held atoms of the slab's 101 (Hf₂₈H₁₀O₅₉F₄), in a periodic cell of 11.05 by 10.82 Å at 92° (1.19 nm²) that is 27.5 Å high.", "dft": "Plane-wave PAW DFT, with a cutoff of 570 eV (around which the plane waves fade out), the Γ point alone, Gaussian smearing of 0.01 eV and a dipole correction. Each gas is one molecule in a box, at the same cutoff. Structures were converged on r²SCAN+rVV10's own forces, to 0.03 eV/Å unless a doubt says otherwise, by our optimiser, in which a learned potential only chooses the next point. Each energy is then a single point with a search for lower electronic states, magnetic ones included. The values in HSE06-D3(BJ), rev-vdW-DF2, RPBE and ωB97M-V are such single points on r²SCAN+rVV10's structures, and not those methods' own minima or saddles. RPBE has no dispersion term, so can put a state that dispersion binds, as it does a large adsorbed molecule, far too high.", "search": "Paths were searched with the potential PET-MAD (PET-MAD-S 1.6, learned from r²SCAN without spin), with D3(BJ) added. From 1 choice of reacting atoms it relaxed 102 poses with the bonds half made, tried to climb from 9 of them to saddles, and drove the bonds from 10 other starts, and found 5 paths, repeats included. 6 of the lowest paths were then tried in DFT. The record gives the lowest, preferring those without side reactions. Each saddle has a negative curvature in DFT, and was followed down on both sides. A lower path, or another reaction altogether, may exist. Beside those counts, a second search from 26 new starts, with another learned potential, offered DFT one further path. The lowest product was also sought by a second search, from new starts.", "zero_point_terms": "They are harmonic, from the vibrations of 20 atoms at and around the reacting bonds, with all the others held. None is given for a value whose free molecule isn't wholly among those atoms.", "warnings": "The optimiser's points go through the program's interface for dynamics, which can warn of a trajectory's energy whenever the search jumps to an unrelated structure. A real change of electronic state at a given structure shows against its single point, and is then listed as a doubt."}, "known_errors": ["This sort of step hasn't been checked against measurements. Where 17 saddles from the same search were set against experiments, mostly for small molecules on silicon and metals, r²SCAN+rVV10's energy from the gas was off by 0.38 eV on average (70% of their mean size), and too low in 16.", "In a random 44 steps with a whole barrier, a harder search from another seed moved that by a mean 0.04 eV (3%), and lowered no highest saddle by over 0.05 eV, but in two it found only a barrier 0.3 or 0.5 eV (5 or 48%) higher. Of eight with a partial or stray path, it lowered one by 1.05 eV (75% of those barriers' mean). Of 11 with no barrier, it gave a saddle in one. ", "Energies are electronic ones, extrapolated to no smearing, with no zero-point, thermal or entropy terms and no spin–orbit coupling. They hold for this slab and coverage, and the slab's size wasn't varied for this case.", "A surface that earlier steps prepared may not be in its lowest form. "], "doubts": ["This is one patch of 1.2 nm² of one glass, whose sites differ from each other and from other patches'.", "Some of these results are doubtful; see the notes after them."], "reacting_bonds": {"mechanism_searched": "The reacting Hf atom and its F₄ are drawn away from every atom that holds them. They may rest on others before they desorb.", "site_and_mechanism": "directly", "bonds_to_break": ["Hf79–O51", "Hf79–O75", "Hf79–O78", "F94–Hf74", "F96–Hf62", "F98–Hf55"]}, "outcome": "One saddle was found on the path. After that the atoms had to be dragged into the product's bonding, and fell out of it when they were let go, so the path's end is no minimum. The path's end lies 1.82 eV above the saddle, so the whole step needs more than its barrier. The step's largest rise is from the surface before the step to the products apart.", "values": [{"quantity": "barrier, for a part of the step", "definition": "The energy of the saddle less that of the surface before the step.", "eV": {"r²SCAN+rVV10": 2.0, "HSE06-D3(BJ)": 1.77, "rev-vdW-DF2": 1.72, "RPBE": 1.12, "ωB97M-V": 2.08}, "agreement": "The slab's 4 methods with dispersion span 0.36 eV, or 18% of r²SCAN+rVV10's value.", "zero_point_term_to_add_eV": {"r²SCAN+rVV10": -0.05}}, {"quantity": "largest rise", "definition": "Each method's own largest rise from one state to a later one, between the reactants and the products, among the states that it calculated. In r²SCAN+rVV10 it's from the surface before the step to the products apart.", "eV": {"r²SCAN+rVV10": 4.04, "HSE06-D3(BJ)": 3.71, "rev-vdW-DF2": 3.21, "RPBE": 1.19, "ωB97M-V": 4.2}, "agreement": "The slab's 4 methods with dispersion span 0.99 eV, or 25% of r²SCAN+rVV10's value."}, {"quantity": "reaction energy", "definition": "The energy of the products apart less that of the surface before the step. It's negative where the step releases energy. The surface after is the lowest of 2 relaxed forms.", "eV": {"r²SCAN+rVV10": 4.04, "HSE06-D3(BJ)": 3.71, "rev-vdW-DF2": 3.21, "RPBE": 1.19, "ωB97M-V": 4.2}, "agreement": "The slab's 4 methods with dispersion agree on the sign, and span 0.99 eV, or 25% of r²SCAN+rVV10's value. RPBE, without dispersion, has the same sign as r²SCAN+rVV10."}], "notes": ["Where two minima follow each other on the path, the saddle between them wasn't located. They can differ in conformation or in bonding.", "A separate search over sites and conformers found no product of this equation alone that lies more than 0.05 eV below this path's.", "No rate is given, since the barrier or the vibrations that were calculated don't support one."], "states": {"about": "All of these are r²SCAN+rVV10's, unless a key names another method. An atom's number is its place in the cell, and a bonded neighbour is any atom within about 1.3 times the sum of the covalent radii, which at a saddle can be a mere contact. Energies count from the surface before the step, with any arriving gas far away. An imaginary wavenumber is from DFT's curvature along a direction that the optimiser's model gave, so its size is a lower limit. Stiff vibrations are the harmonic ones above 1300 cm⁻¹, of the atoms around the reacting bonds alone. A slab's gap and edges are those of the whole thin slab at its k-points, surface states and underside included, so they aren't the material's own. Where a molecule has no bound empty level, its LUMO is a state of its box. The dipole is the whole cell's, and is positive where its positive end is on top.", "in_order": [{"state": "the surface before the step", "is": "a minimum", "energy_eV": 0.0, "lengths_Å": {"Hf79–O51": 2.3, "Hf79–O75": 2.14, "Hf79–O78": 2.13, "F94–Hf74": 2.09, "F96–Hf62": 2.26, "F98–Hf55": 2.1}, "stiff_vibrations_per_cm": [3318], "bonded_neighbours_Å": {"O51": "H101 0.99, Hf55 2.25, Hf24 2.30, Hf79 2.30", "Hf55": "O70 1.97, O72 2.15, O81 2.17, O66 2.18, O44 2.19, O51 2.25, F98 2.10", "Hf62": "O42 2.01, O53 2.03, O61 2.08, O78 2.10, O80 2.20, O54 2.38, F96 2.26", "Hf74": "O77 1.94, O58 2.05, O66 2.10, O72 2.14, O82 2.24, F94 2.09", "O75": "Hf79 2.14, Hf60 2.15, Hf64 2.19", "O78": "Hf84 2.04, Hf62 2.10, Hf79 2.13", "Hf79": "F100 1.90, F96 2.12, F94 2.18, F98 2.23, O78 2.13, O75 2.14, O51 2.30", "F94": "Hf74 2.09, Hf79 2.18", "F96": "Hf79 2.12, Hf62 2.26", "F98": "Hf55 2.10, Hf79 2.23"}, "bader_charges_e": {"O51": -1.35, "Hf55": 2.73, "Hf62": 2.72, "Hf74": 2.72, "O75": -1.36, "O78": -1.34, "Hf79": 2.83, "F94": -0.78, "F96": -0.77, "F98": -0.77}, "gap_eV": {"r²SCAN+rVV10": 4.12, "HSE06-D3(BJ)": 5.18}, "band_edges_from_the_vacuum_eV": {"r²SCAN+rVV10": {"highest_filled": -6.65, "lowest_empty": -2.53}, "HSE06-D3(BJ)": {"highest_filled": -7.36, "lowest_empty": -2.18}}, "dipole_e_Å": -0.16}, {"state": "the path's start", "is": "a minimum", "energy_eV": 0.0, "lengths_Å": {"Hf79–O51": 2.3, "Hf79–O75": 2.14, "Hf79–O78": 2.13, "F94–Hf74": 2.09, "F96–Hf62": 2.27, "F98–Hf55": 2.1}}, {"state": "intermediate 1", "is": "a minimum", "energy_eV": 0.07, "lengths_Å": {"Hf79–O51": 2.31, "Hf79–O75": 2.18, "Hf79–O78": 2.15, "F94–Hf74": 2.11, "F96–Hf62": 3.02, "F98–Hf55": 2.08}, "other_bonds_since_the_reactants": "Hf60–F96 formed"}, {"state": "the saddle", "is": "a saddle", "energy_eV": 2.0, "lengths_Å": {"Hf79–O51": 3.55, "Hf79–O75": 2.18, "Hf79–O78": 2.88, "F94–Hf74": 4.03, "F96–Hf62": 3.32, "F98–Hf55": 2.89}, "imaginary_wavenumber_per_cm": 50, "stiff_vibrations_per_cm": [3695], "bonded_neighbours_Å": {"O51": "H101 0.97, Hf55 2.09, Hf24 2.18", "Hf55": "O70 1.99, O51 2.09, O44 2.10, O66 2.14, O72 2.15, O81 2.17", "Hf62": "O42 2.00, O78 2.00, O53 2.02, O61 2.08, O80 2.20, O54 2.25", "Hf74": "O77 1.91, O58 1.98, O66 2.08, O72 2.11, O82 2.13", "O75": "Hf60 2.17, Hf79 2.18, Hf64 2.18", "O78": "Hf62 2.00, Hf84 2.02", "Hf79": "F100 1.91, F94 1.92, F98 1.97, F96 1.98, O75 2.18", "F94": "Hf79 1.92", "F96": "Hf79 1.98, Hf60 2.45", "F98": "Hf79 1.97"}, "bader_charges_e": {"O51": -1.31, "Hf55": 2.73, "Hf62": 2.67, "Hf74": 2.67, "O75": -1.38, "O78": -1.32, "Hf79": 2.82, "F94": -0.72, "F96": -0.77, "F98": -0.77}, "gap_eV": {"r²SCAN+rVV10": 3.97, "HSE06-D3(BJ)": 5.0}, "dipole_e_Å": -0.24, "other_bonds_since_the_reactants": "Hf60–F96 formed"}, {"state": "intermediate 2", "is": "a minimum", "energy_eV": 1.36, "lengths_Å": {"Hf79–O51": 4.7, "Hf79–O75": 2.06, "Hf79–O78": 4.54, "F94–Hf74": 4.32, "F96–Hf62": 3.2, "F98–Hf55": 4.61}, "other_bonds_since_the_reactants": "Hf60–F96 and O76–Hf79 formed"}, {"state": "the path's end", "is": "no minimum, but the point to which the atoms were dragged", "energy_eV": 3.82, "lengths_Å": {"Hf79–O51": 6.46, "Hf79–O75": 4.61, "Hf79–O78": 5.83, "F94–Hf74": 5.06, "F96–Hf62": 5.39, "F98–Hf55": 6.55}}, {"state": "the surface after the step", "is": "a minimum", "stiff_vibrations_per_cm": [3687], "bonded_neighbours_Å": {"O51": "H101 0.97, Hf55 2.06, Hf24 2.19", "Hf55": "O70 1.99, O51 2.06, O44 2.07, O66 2.09, O72 2.19, O81 2.19", "Hf62": "O78 1.99, O42 2.01, O53 2.02, O61 2.13, O80 2.21, O54 2.23", "Hf74": "O77 1.92, O58 1.95, O66 2.07, O82 2.12, O72 2.15", "O75": "Hf64 1.94, Hf60 2.03", "O78": "Hf84 1.98, Hf62 1.99"}, "bader_charges_e": {"O51": -1.32, "Hf55": 2.71, "Hf62": 2.67, "Hf74": 2.68, "O75": -1.27, "O78": -1.3}, "gap_eV": {"r²SCAN+rVV10": 3.93, "HSE06-D3(BJ)": 4.85}, "band_edges_from_the_vacuum_eV": {"r²SCAN+rVV10": {"highest_filled": -5.57, "lowest_empty": -1.64}, "HSE06-D3(BJ)": {"highest_filled": -6.21, "lowest_empty": -1.36}}, "dipole_e_Å": 0.5}, {"state": "the leaving gas", "is": "a molecule of HfF₄", "bonded_neighbours_Å": {"Hf79": "F98 1.89, F96 1.89, F100 1.89, F94 1.89", "F94": "Hf79 1.89", "F96": "Hf79 1.89", "F98": "Hf79 1.89"}, "bader_charges_e": {"Hf79": 2.78, "F94": -0.69, "F96": -0.69, "F98": -0.69}, "homo_lumo_gap_eV": {"r²SCAN+rVV10": 9.38, "HSE06-D3(BJ)": 10.47}}]}, "structures": {"about": "Positions in Å of the reacting groups and the atoms that hold them, with the vacuum along +z. The minima and saddles are r²SCAN+rVV10's. The slab is periodic in its plane, so two bonded atoms may be printed a cell apart.", "the path's start": "Hf24 3.91 3.99 12.73; O42 -0.73 5.11 12.68; O44 5.73 4.37 13.73; O51 3.52 3.08 14.80; O53 -0.12 3.05 13.89; O54 0.57 6.86 13.90; Hf55 5.15 4.23 15.84; O58 4.35 0.56 14.54; Hf60 -0.25 1.05 14.02; O61 -2.58 4.61 14.69; Hf62 -0.52 4.88 14.67; Hf64 2.62 -0.68 14.74; O66 6.18 2.42 15.18; O70 6.39 5.67 16.35; O72 5.48 2.86 17.47; Hf74 5.13 1.06 16.37; O75 1.50 1.13 15.27; O77 6.74 0.05 16.72; O78 1.31 5.00 15.70; Hf79 1.76 3.00 16.29; O80 -1.35 6.68 15.62; O81 3.89 5.84 15.10; O82 3.80 -0.75 16.54; Hf84 2.00 6.86 15.25; F94 3.28 1.68 17.13; F96 -0.34 3.28 16.26; F98 3.42 4.28 17.02; F100 1.36 2.94 18.14; H101 3.66 2.15 14.52", "the saddle": "Hf24 3.91 3.97 12.71; O42 -0.77 5.10 12.59; O44 5.73 4.39 13.74; O51 3.71 3.11 14.70; O53 -0.17 3.11 13.95; O54 0.52 6.84 13.88; Hf55 5.16 4.18 15.75; O58 4.47 0.29 14.56; Hf60 -0.22 1.11 14.06; O61 -2.60 4.64 14.70; Hf62 -0.56 4.99 14.57; Hf64 2.61 -0.72 14.77; O66 6.30 2.44 15.23; O70 6.34 5.68 16.34; O72 5.07 2.80 17.40; Hf74 5.17 1.03 16.27; O75 1.55 1.11 15.32; O77 6.74 0.02 16.67; O78 0.99 5.07 15.84; Hf79 1.08 2.43 16.99; O80 -1.41 6.74 15.60; O81 3.78 5.86 15.72; O82 3.54 -0.25 16.76; Hf84 1.90 6.80 15.34; F94 1.61 1.00 18.16; F96 -0.73 2.13 16.23; F98 2.74 3.48 17.17; F100 0.17 3.36 18.39; H101 2.79 2.82 14.78", "the surface after the step": "Hf24 3.88 3.98 12.69; O42 10.31 5.09 12.61; O44 5.73 4.40 13.72; O51 3.56 3.42 14.79; O53 10.88 3.09 14.04; O54 11.57 6.88 13.88; Hf55 5.18 4.31 15.71; O58 4.47 0.38 14.57; Hf60 -0.17 1.09 14.05; O61 8.48 4.64 14.69; Hf62 10.57 5.01 14.60; Hf64 2.58 -0.67 14.75; O66 6.25 2.56 15.33; O70 6.39 5.75 16.36; O72 4.64 2.92 17.31; Hf74 5.10 1.11 16.26; O75 1.53 0.92 15.14; O77 6.71 0.13 16.68; O78 12.12 5.18 15.83; O80 9.66 6.74 15.62; O81 3.79 5.96 16.05; O82 3.56 -0.25 16.78; Hf84 1.96 6.88 15.34; H101 2.61 3.45 14.96"}, "notes_on_the_results": {"doubts": ["F96–Hf62 parted between the path's start and intermediate 1, where no saddle was located, so the saddles given are those of other parts of the step."]}, "run_times": ["search for the lowest product with the learned potential PET-MAD and D3(BJ), 7 runs (95 to 101 atoms): 249 to 633 s each on 16 vCPUs (AMD EPYC, Intel Xeon).", "r²SCAN+rVV10 relaxation, with the learned potential PET-MAD choosing the steps, 19 runs (93 to 101 atoms): 40 to 401 s each on 16 vCPUs (AMD EPYC, Intel Xeon, Intel Xeon 6975P-C).", "r²SCAN+rVV10 single point, with a search for lower electronic states, 25 runs (93 to 101 atoms): 87 to 354 s each on 16 vCPUs (AMD EPYC, AMD EPYC 9755, Intel Xeon).", "r²SCAN+rVV10 relaxation of a molecule in the DFT code, with the learned potential PET-MAD choosing the steps, 3 runs (2 to 5 atoms): 11 to 94 s each on 8 vCPUs (AMD EPYC, Intel Xeon).", "r²SCAN+rVV10 single point of a molecule in the DFT code, with a search for lower electronic states, 3 runs (2 to 5 atoms): 17 to 81 s each on 8 vCPUs (AMD EPYC, Intel Xeon).", "relaxations with the learned potential PET-MAD and D3(BJ) (101 atoms): 211 s on 8 vCPUs (Intel Xeon).", "search for the step's paths with the learned potential PET-MAD and D3(BJ) (101 atoms): 9,701 s on 16 vCPUs (AMD EPYC).", "starts for a second search with the learned potential PET-MAD and D3(BJ) (101 atoms): 202 s on 8 vCPUs (Intel Xeon).", "searches for saddles and their ends with a learned potential, and not DFT (101 atoms): 171 s on one shared H100.", "single points on a second search's paths with the learned potential PET-MAD and D3(BJ) (101 atoms): 83 s on 4 vCPUs (Intel Xeon).", "r²SCAN+rVV10 search for saddles and their ends in the DFT code, with the learned potential PET-MAD choosing the steps (101 atoms): 5,312 s on 16 vCPUs (Intel Xeon).", "first guesses at the step's saddles with the learned potential PET-MAD and D3(BJ) (101 atoms): 429 s on 16 vCPUs (AMD EPYC).", "relaxations with a learned potential, and not DFT (96 atoms): 17 s on one shared H100.", "checks of the proposed structures with the learned potential PET-MAD and D3(BJ) (101 atoms): 44 s on 8 vCPUs (AMD EPYC).", "rev-vdW-DF2 single point of a molecule in the DFT code, with a search for lower electronic states (5 atoms): 30 s on 8 vCPUs (AMD EPYC).", "RPBE single point of a molecule in the DFT code, with a search for lower electronic states (5 atoms): 17 s on 8 vCPUs (AMD EPYC).", "HSE06-D3(BJ) single point of a molecule in the DFT code, with a search for lower electronic states (5 atoms): 43 s on 8 vCPUs (AMD EPYC).", "ωB97M-V single point of a molecule in the DFT code, with a search for lower electronic states (5 atoms): 249 s on 8 vCPUs (Intel Xeon).", "rev-vdW-DF2 single point, with a search for lower electronic states (101 atoms): 50 s on 16 vCPUs (AMD EPYC).", "RPBE single point, with a search for lower electronic states (101 atoms): 77 s on 16 vCPUs (AMD EPYC).", "HSE06-D3(BJ) single point, with a search for lower electronic states (101 atoms): 20 s on one H100.", "ωB97M-V single point, with a search for lower electronic states (101 atoms): 1,780 s on 16 vCPUs (AMD EPYC).", "rev-vdW-DF2 single points on 2 structures in the DFT code, with a search for lower electronic states (101 atoms): 212 s on 16 vCPUs (Intel Xeon).", "RPBE single points on 2 structures in the DFT code, with a search for lower electronic states (101 atoms): 153 s on 16 vCPUs (Intel Xeon).", "HSE06-D3(BJ) single points on 2 structures in the DFT code, with a search for lower electronic states (101 atoms): 37 s on one H100.", "ωB97M-V single points on 2 structures in the DFT code, with a search for lower electronic states (101 atoms): 10,015 s on 16 vCPUs (Intel Xeon).", "r²SCAN+rVV10 force constants by finite differences in the DFT code, 3 runs (96 to 101 atoms): 1,217 to 2,306 s each on 16 vCPUs (AMD EPYC, Intel Xeon).", "r²SCAN+rVV10 force constants by finite differences in the DFT code (5 atoms): 272 s on 8 vCPUs (Intel Xeon)."]}